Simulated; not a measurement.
{"formula": "LiGaGeO4", "space_group": "R-3", "property": "effective masses", "method": {"name": "r²SCAN without spin–orbit coupling or phonons, as the bare bands' conductivity masses, averaged over each edge's carriers at 300 K", "program": "The DFT code and BoltzTraP2 26.3.1", "known_error": "We have no test on bands as narrow as its holes', whose masses depend strongly on the functional, and whose real carriers often hop as small polarons, while in our tests the electrons' masses of 12 semiconductors were 8% off HSE06's."}, "notes": ["A carrier's mass is the harmonic mean over directions.", "The distance to the next band is the least at one k-point, among the states within 0.1 eV of the edge.", "Coordinates of k are in the reciprocal axes of the conventional cell.", "The remaining notes are on the crystal's structure and ground state.", "A real form can lie above another if it is made at high pressure or temperature. DFT can also misrank two forms, as r²SCAN puts rutile above anatase, and hcp Co above bcc.", "The gap in r²SCAN is typically 20 to 30% too narrow, by our tests."], "values": {"electron_mass_mₑ": 0.44, "electron_masses_by_direction_mₑ": {"in the ab plane": 0.44, "along c": 0.43}, "electron_density_of_states_mass_mₑ": 0.43, "effective_density_of_conduction_states_at_300_K_per_cm3": 7.1e+18, "conduction_bottom_at": "Γ", "distance_to_the_next_conduction_band_eV": 1.94, "hole_mass_mₑ": 9.8, "hole_masses_by_direction_mₑ": {"in the ab plane": 7.8, "along c": 20}, "hole_density_of_states_mass_mₑ": 15, "effective_density_of_valence_states_at_300_K_per_cm3": 1.5e+21, "valence_top_at": "near k = (0.13, −0.07, 0.4)", "distance_to_the_next_valence_band_eV": 0.0}, "structure": {"cell": {"a": 13.945, "c": 9.292}, "sites": [["Li", "18f", 0.0216, 0.2105, 0.2453], ["Ga", "18f", 0.0168, 0.2125, 0.9184], ["Ge", "18f", 0.0222, 0.2159, 0.5814], ["O", "18f", -0.0058, 0.6605, 0.7633], ["O", "18f", 0.0805, 0.2073, 0.743], ["O", "18f", 0.0966, 0.2203, 0.0744], ["O", "18f", 0.0948, 0.2071, 0.4297]], "relaxed_in": "r²SCAN", "starting_structure": "a measured one from the Crystallography Open Database"}, "ground_state": {"method": "r²SCAN", "program": "dft", "energy_above_hull_meV_per_atom": 32, "magnetic_order": "none"}, "notes_on_the_results": {"notes": ["The remaining notes are on the crystal's structure and ground state.", "The crystal lies 32 meV per atom above another structure of this formula, one built by analogy with a form of LiGaSiO₄, in space group R3."]}, "run_times": {"this_property": ["r²SCAN single point with band energies, 5 runs (42 atoms, 3×3×3 k-mesh): from 13 s (bands at 23 k-points) to 75 s (bands at 320 k-points) on 16 vCPUs (AMD EPYC), summing to 4.2 min.", "r²SCAN single point with band energies (42 atoms, 3×3×3 k-mesh, bands at 1 k-point): 18 s on 4 vCPUs (AMD EPYC).", "BoltzTraP2, band interpolation and Boltzmann transport (42 atoms, 9 bands, 337 irreducible k-points): 7 s on 4 vCPUs (AMD EPYC).", "Together these used 68 vCPU-minutes."]}}